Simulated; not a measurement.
{"formula": "CoCrSe2", "space_group": "Pmm2", "property": "lattice thermal conductivity", "of": {"temperature_K": 300}, "method": {"name": "the phonons' Boltzmann equation with three-phonon, four-phonon and isotope scattering but none by electrons or spins, and wave-like tunnelling between branches, on forces from r²SCAN+rVV10", "program": "The DFT code, phono3py 4.13 and FourPhonon 1.3, with our own scripts for the force constants", "known_error": "In our test on six metals, against the lattice's part in published calculations that have the electrons' scattering, three came within 15% and three were about 2 to 4 times too high, and four carbides and nitrides that we checked for their high values were 4 to 9 times too high."}, "notes": ["The crystal is taken as perfectly ordered, and any mixing of its elements on one kind of site, as in a solid solution, would usually lower the conductivity, and greatly if their masses differ widely.", "The conductivity is a mean over directions, for the perfect lattice as it is at 0 K, whether or not that survives to this temperature.", "The force constants were fitted to the forces in 140 randomly displaced supercells, without the long-range forces of Born charges, which need a gap.", "Across weak bonds the value is the least sure: in three layered crystals, other random supercells moved it by 11 to 24%, and the ratio of the best direction to the worst by up to 37%.", "The forces are those of the antiferromagnetic state that was calculated, at 0 K. Heat that the spins carry is left out, and so is their scattering of phonons. That scattering would lower the lattice's part, above all where the spins are disordered.", "The strongest bonds set the cubic forces' share, which says little of a loosely held atom.", "The carriers' medians are weighted by the heat that each mode carries, and that of the free path needn't be the product of the other two. These medians follow whichever modes still carry the heat, so more scattering can raise them.", "The carriers' speed along a direction is only its part that way, and the figures that name no direction are of the mean.", "Branches are counted from the lowest at each wavevector.", "The phonons' mesh has 3,757 wavevectors, and a listed mode's share of the heat is that of all its equivalent wavevectors together. The modes nearest Γ also stand for the longer waves that the mesh misses, so their shares, and those of the lowest frequencies, depend on the mesh.", "The grains' walls are taken to scatter every phonon. The values by axis within one grain include tunnelling.", "An element's sites are numbered in the order in which the structure lists them.", "The heat capacity and the diffusivity too are the vibrations' alone.", "The supercells' electrons are smeared by 0.2 eV, which weakens any anomaly that comes from the Fermi surface.", "Wavevectors q are in the reciprocal axes of the conventional cell.", "The remaining notes are on the crystal's structure and ground state.", "Without a U, r²SCAN+rVV10 can turn an insulating sulfide or selenide with moments into a metal, as r²SCAN did GaV₄S₈ in our tests, though most such metals had no gap in HSE06 either.", "r²SCAN+rVV10 can give a metal moments that are too large, or that the real one lacks, and can choose the wrong order.", "r²SCAN puts the magnetic metals Cr, Fe and Co too low in energy beside many of their compounds, so this crystal's energy above the hull may be too high."], "values": {"conductivity_W_per_m_K": 9.2, "conductivity_by_axis_W_per_m_K": {"a": 12, "b": 13, "c": 1.8}, "isotopically_pure_conductivity_W_per_m_K": 9.3, "conductivity_in_100_nm_grains_W_per_m_K": 5.1, "conductivity_by_axis_within_one_100_nm_grain_W_per_m_K": {"a": 7.1, "b": 7.3, "c": 0.88}, "frequency_below_which_heat_is_carried_in_100_nm_grains_cm-1": {"50%": 56, "90%": 125}, "percent_of_heat_by_the_lowest_three_branches_in_100_nm_grains": 87, "lattice_thermal_diffusivity_mm2_per_s": 4.9, "isochoric_heat_capacity_MJ_per_m3_K": 1.87, "heat_carriers": {"median_free_path_nm": 67, "median_speed_km_per_s": 2.1, "median_lifetime_ps": 29, "percent_of_heat_capacity_that_carries_half_the_heat": 1.8}, "heat_carriers_along_the_best_direction": {"median_speed_km_per_s": 1.9, "median_lifetime_ps": 28, "percent_of_heat_capacity_that_carries_half_the_heat": 1.1}, "heat_carriers_along_the_worst_direction": {"median_speed_km_per_s": 1.1, "median_lifetime_ps": 55, "percent_of_heat_capacity_that_carries_half_the_heat": 0.29}, "frequency_below_which_heat_is_carried_cm-1": {"50%": 44, "90%": 99}, "percent_of_heat_by_frequency_cm-1": {"0 to 20": 16, "20 to 40": 30, "40 to 60": 26, "60 to 80": 13, "80 to 100": 5, "100 to 120": 3, "120 to 140": 3, "over 140": 4}, "percent_of_heat_by_branch": {"1": 21, "2": 30, "3": 41, "4": 2, "5": 2, "6": 0, "7 to 12": 3}, "modes_that_carry_the_most_heat": [{"branch": 3, "at": "q = (0, 1/17, 0)", "equivalent_wavevectors": 2, "frequency_cm-1": 19, "speed_km_per_s": 3.7, "lifetime_ps": 420, "percent_of_heat": 3.5}, {"branch": 3, "at": "q = (1/17, 0, 0)", "equivalent_wavevectors": 2, "frequency_cm-1": 19, "speed_km_per_s": 3.6, "lifetime_ps": 310, "percent_of_heat": 2.4}, {"branch": 3, "at": "q = (1/17, 1/17, 1/13)", "equivalent_wavevectors": 8, "frequency_cm-1": 31, "speed_km_per_s": 3.8, "lifetime_ps": 90, "percent_of_heat": 2.4}, {"branch": 3, "at": "q = (1/17, 1/17, 0)", "equivalent_wavevectors": 4, "frequency_cm-1": 30, "speed_km_per_s": 4.0, "lifetime_ps": 120, "percent_of_heat": 2.0}, {"branch": 3, "at": "q = (0, 1/17, 1/13)", "equivalent_wavevectors": 4, "frequency_cm-1": 21, "speed_km_per_s": 3.4, "lifetime_ps": 140, "percent_of_heat": 1.6}, {"branch": 2, "at": "q = (1/17, 0, 0)", "equivalent_wavevectors": 2, "frequency_cm-1": 13, "speed_km_per_s": 2.5, "lifetime_ps": 320, "percent_of_heat": 1.3}, {"branch": 3, "at": "q = (1/17, 0, 1/13)", "equivalent_wavevectors": 4, "frequency_cm-1": 21, "speed_km_per_s": 3.3, "lifetime_ps": 120, "percent_of_heat": 1.2}, {"branch": 2, "at": "q = (0, 1/17, 0)", "equivalent_wavevectors": 2, "frequency_cm-1": 13, "speed_km_per_s": 2.6, "lifetime_ps": 250, "percent_of_heat": 1.1}], "heat_capacity_weighted_anharmonic_linewidth_percent_of_frequency": 1.1, "cubic_forces_at_classical_thermal_displacements_percent_of_harmonic": 20, "four_phonon_percent_of_heat_carrying_phonons_scattering": 9, "tunnelling_percent_of_conductivity": 0}, "structure": {"cell": {"a": 3.852, "b": 3.874, "c": 5.521}, "sites": [["Co", "1a", 0, 0, 0], ["Cr", "1d", 0.5, 0.5, 0.0043], ["Se", "1b", 0, 0.5, 0.7425], ["Se", "1c", 0.5, 0, 0.264]], "relaxed_in": "r²SCAN+rVV10", "starting_structure": "a calculated one from the Alexandria database"}, "ground_state": {"method": "r²SCAN+rVV10", "program": "dft", "energy_above_hull_meV_per_atom": 179, "magnetic_order": "antiferromagnetic"}, "notes_on_the_results": {"notes": ["In r²SCAN+rVV10 the crystal has no gap, or one of under 0.1 eV. Heat that electrons carry, which is most of a good metal's, is left out, and so is their scattering of phonons. In our test, InAs, InSb and black phosphorus, whose calculated gaps are under 0.1 eV, came within 13% of their measured conductivities. Cu, TiC and θ-TaN came within 15% of the lattice's part in published calculations that have that scattering, but W was 4 times as high. Al was about 2 to 3.5 times as high as published even without it. TiN, HfN, TaC and NbC, which were checked for their high values, were 4 to 9 times as high as published lattice parts.", "The conductivity would be 12% higher without four-phonon scattering, and 8% lower in the relaxation-time approximation.", "Our own correction for the longest sound waves, which phono3py's mesh samples poorly, gives 8% of the conductivity.", "By the fitted force constants, the lowest optical mode at Γ is 118 cm⁻¹, moving the atoms mostly along a, with 82% of its kinetic energy on Se (45% on Se2 and 37% on Se1) and 12% on Cr; and the lowest mode of the waves that double the cell, at q = (0, 0, 1/2), is 31 cm⁻¹, moving the atoms mostly along a, with 58% of its kinetic energy on Se (29% on Se1 and 29% on Se2), 22% on Co and 20% on Cr. Under 40 cm⁻¹ the fit can be off by tens of cm⁻¹, and can hide a weak instability. A mode can be low because its atoms are heavy, so these shares needn't show which atom is held most loosely.", "A separate calculation of its harmonic spectrum, by frozen waves, found no imaginary mode at its own wavevectors.", "The remaining notes are on the crystal's structure and ground state.", "The crystal's structure is within 0.1 Å of space group P-4m2.", "The crystal's relaxation began in space group Pm with 4 atoms in the primitive cell, and ended within 0.03 Å of the higher symmetry of space group Pmm2."]}, "run_times": {"this_property": ["Drawing of randomly displaced supercells: 1 s on 4 vCPUs (AMD EPYC).", "r²SCAN+rVV10 single point, 144 runs (spin-polarised): from 45 s (24 atoms, 45 k-points) to 4.2 min (24 atoms, 112 k-points) on 16 vCPUs (AMD EPYC), summing to 4.4 h.", "phono3py and FourPhonon, phonon Boltzmann transport with three-phonon scattering and randomly sampled four-phonon processes, after a fit of force constants to given forces (4 atoms, 3,757 three-phonon q-points): 5.3 min on 16 vCPUs (AMD EPYC).", "Together these used 73 vCPU-hours."]}}